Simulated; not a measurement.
{"formula": "Ca4AsPO", "space_group": "I4mm", "property": "band gap under pressure", "method": {"name": "r²SCAN, from cells of slightly less and more volume with the shape and atoms relaxed, at 0 K", "program": "dft", "known_error": "In our tests of r²SCAN on nine mostly stiff crystals without moments, the gap's dE/d ln V was on average 1.0 eV from the measured one and its dE/dP 7 meV per GPa, though a soft crystal's error per GPa can be many times that."}, "notes": ["The remaining notes are on the crystal's structure and ground state.", "The gap in r²SCAN is typically 20 to 30% too narrow, by our tests."], "structure": {"cell": {"a": 4.508, "c": 15.245}, "sites": [["Ca", "2a", 0, 0, 0], ["Ca", "2a", 0, 0, 0.3455], ["Ca", "4b", 0, 0.5, 0.1679], ["As", "2a", 0, 0, 0.8071], ["P", "2a", 0, 0, 0.5342], ["O", "2a", 0, 0, 0.164]], "relaxed_in": "r²SCAN", "starting_structure": "a calculated one from the Alexandria database"}, "values": {"gap_slope_with_pressure_meV_per_GPa": -30.3, "gap_slope_with_log_volume_eV": 1.91, "least_direct_gap_slope_with_log_volume_eV": 1.2, "hydrostatic_bulk_modulus_GPa": 63.0}, "ground_state": {"method": "r²SCAN", "program": "dft", "energy_above_hull_meV_per_atom": 1, "band_gap_eV": 1.63, "magnetic_order": "none"}, "notes_on_the_results": {"notes": ["With 2% less and more volume (steps of 0.02 in ln V), and the shape and atoms relaxed, the pressure changes by +1.32 and −1.20 GPa, which is a bulk modulus of 63.0 GPa. Each 1% of volume changes a by 0.30% and c by 0.39%.", "The r²SCAN gap changes by −38 meV when squeezed and by +38 meV when stretched, so dE/d ln V is 1.91 eV and dE/dP is −30.3 meV per GPa.", "The least direct gap changes by −25 meV when squeezed and by +23 meV when stretched, so its dE/d ln V is 1.20 eV and its dE/dP is −19.0 meV per GPa."]}, "run_times": {"this_property": ["r²SCAN relaxation in a fixed cell, 5 runs (7 atoms, 243 k-points): from 11 s (1 step) to 26 s (5 steps) on 4 vCPUs (AMD EPYC), summing to 98 s.", "r²SCAN single point with band energies, 3 runs (7 atoms, 75 k-points, bands at 40 k-points): 15 s each on 4 vCPUs (AMD EPYC), summing to 45 s.", "Together these used 9.5 vCPU-minutes."]}}